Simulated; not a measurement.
{"formula": "V2Ni4Pt3", "space_group": "P-1", "property": "plasma frequency and Fermi velocity", "method": {"name": "r²SCAN", "program": "The DFT code and BoltzTraP2 26.3.1", "known_error": "In our tests on 28 metals, its plasma frequencies missed the measured ones by 13% in the median and were mostly too high, most of all in the magnets Fe and FeSn, at 1.7 and 2.6 times the measured."}, "notes": ["BoltzTraP2 interpolated the bands from 7202 irreducible k-points. The sums over the Fermi surface are at 300 K, without spin–orbit coupling. The plasma frequency is Drude's, unscreened. All electrons are taken to have one mean free path λ, which isn't calculated. Correlations that make electrons heavier are left out.", "These are the figures of the magnetic order that is given, and can change much with that order."], "caution": "The crystal's structure or ground state is in some doubt; see the notes after the results.", "values": {"plasma_frequency_eV": 2.86, "rms_fermi_velocity_1e5_m_per_s": 1.94, "resistivity_times_mean_free_path_1e-16_ohm_m2": 13.0, "lowest_plasma_frequency_eV": 2.67, "highest_plasma_frequency_eV": 3.05, "resistivity_times_mean_free_path_along_best_axis_1e-16_ohm_m2": 11.8, "resistivity_times_mean_free_path_along_worst_axis_1e-16_ohm_m2": 14.7, "spin_polarisation_of_current_percent": 0}, "structure": {"cell": {"a": 4.463, "b": 4.548, "c": 6.862, "alpha": 71.93, "beta": 72.9, "gamma": 60.72}, "sites": [["V", "2i", 0.2462, 0.5476, 0.3248], ["Ni", "2i", 0.102, 0.78, 0.6592], ["Ni", "2i", 0.3271, 0.349, 0.9975], ["Pt", "1a", 0, 0, 0], ["Pt", "2i", 0.4375, 0.126, 0.666]], "relaxed_in": "r²SCAN", "starting_structure": "a calculated one from the Alexandria database"}, "ground_state": {"method": "r²SCAN", "program": "dft", "energy_above_hull_meV_per_atom": 81, "magnetic_order": "ferromagnetic", "kind_of_order_is_decided_in_this_method": false}, "notes_on_the_results": {"notes": ["The plasma frequency is 3.05 eV at 4° from [011], 2.85 at 16° from [1−10] and 2.67 at 10° from [11−1], with a root mean square of 2.86.", "The resistivity times λ is 11.8 × 10⁻¹⁶ Ω m² at 13° from [011], 12.8 at 22° from [1−10] and 14.7 at 13° from [11−1], with a harmonic mean of 13.0.", "The mean plasma frequency is 2.02 eV for the majority spin and 2.02 eV for the minority spin, which add in squares. In these sums the two spins have 0.36 and 0.69 states per eV and atom, with root-mean-square velocities of 2.34 and 1.69 × 10⁵ m/s. With one relaxation time, the current's spin polarisation is 0%.", "The remaining notes are on the crystal's structure and ground state.", "The magnetic order is undecided, since the lowest states are too close to rank with confidence. DFT often gives a metal weak moments that the real one lacks, so this one's may not be real."]}, "run_times": {"this_property": ["r²SCAN single point with band energies, 24 runs (9 atoms, 864 k-points, spin-polarised): from 51 s (bands at 331 k-points) to 2.2 min (bands at 554 k-points) on 16 vCPUs (Intel Xeon), summing to 32 min.", "BoltzTraP2, band interpolation and Boltzmann transport, 3 runs (9 atoms, 14 bands): from 10 s (331 irreducible k-points) to 37 s (2,731 irreducible k-points) on 4 vCPUs (Intel Xeon), summing to 60 s.", "BoltzTraP2, band interpolation and Boltzmann transport (9 atoms, 14 bands, 7,202 irreducible k-points): 2.1 min on 32 vCPUs (Intel Xeon).", "Together these used 9.7 vCPU-hours."]}}